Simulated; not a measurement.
{"formula": "Pb4O(PO4)2", "space_group": "P2_1/c", "property": "spin–orbit splittings at the band edges", "method": {"name": "r²SCAN with spin–orbit coupling", "program": "dft", "known_error": "In our tests on 11 semiconductors with no atom heavier than tellurium, r²SCAN's split-off energies were typically 5% under the measured ones (in Carrier and Wei, arXiv:cond-mat/0403409), while its gaps are usually too narrow, and its spin splittings have had only one test against measurement (Sakano et al., arXiv:1205.3005)."}, "notes": ["The bands, and so the gap, were made self-consistent with spin–orbit coupling, with no atom moved.", "The crystal has an inversion, which with time reversal keeps every level twofold, so no band's spins are split.", "Coordinates of k are in the reciprocal axes of the conventional cell.", "The remaining notes are on the crystal's structure and ground state.", "The gap in r²SCAN is typically 20 to 30% too narrow, by our tests.", "With spin–orbit coupling a gap in r²SCAN is usually too narrow, so it needn't be nearer the real one than the gap without."], "caution": "The crystal's structure or ground state is in some doubt; see the notes after the results.", "values": {"r²SCAN_gap_without_the_coupling_eV": 3.71, "r²SCAN_gap_with_the_coupling_eV": 3.46, "valence_top_at": "near k = (0, 0.46, 0)", "conduction_bottom_at": "zone-boundary point k = (0.5, 0, 0)", "valence_spin_splitting_meV": 0, "valence_spin_splitting_coefficient_α_eV_Å": 0, "conduction_spin_splitting_meV": 0, "conduction_spin_splitting_coefficient_α_eV_Å": 0}, "structure": {"cell": {"a": 9.498, "b": 7.172, "c": 14.604, "beta": 104.48}, "sites": [["Pb", "4e", 0.0355, 0.1998, 0.3516], ["Pb", "4e", 0.2827, 0.5138, 0.6123], ["Pb", "4e", 0.3144, 0.5027, 0.0849], ["Pb", "4e", 0.3263, 0.7281, 0.3315], ["P", "4e", 0.0324, 0.7065, 0.4028], ["P", "4e", 0.3689, 0.2338, 0.8136], ["O", "4e", 0.0279, 0.005, 0.11], ["O", "4e", 0.0669, 0.7254, 0.8089], ["O", "4e", 0.0801, 0.1684, 0.5702], ["O", "4e", 0.1805, 0.7149, 0.4762], ["O", "4e", 0.2322, 0.7111, 0.1735], ["O", "4e", 0.2544, 0.1016, 0.838], ["O", "4e", 0.2932, 0.0779, 0.2811], ["O", "4e", 0.4277, 0.1438, 0.7336], ["O", "4e", 0.5009, 0.7409, 0.0999]], "relaxed_in": "r²SCAN", "starting_structure": "a measured one from the Crystallography Open Database"}, "ground_state": {"method": "r²SCAN", "program": "dft", "energy_above_hull_meV_per_atom": 0, "magnetic_order": "none"}, "notes_on_the_results": {"notes": ["Without the coupling, neither edge is a threefold level that lies clear of the other bands, so no split-off energy is given.", "The remaining notes are on the crystal's structure and ground state.", "The ground state's band edges weren't searched for again with spin–orbit coupling, so its gap with that may be too wide."]}, "run_times": {"this_property": ["r²SCAN+SOC single point with band energies (60 atoms, 12 k-points, with a search for the band edges over many further k-points): 71 s on 16 vCPUs (AMD EPYC)."]}}